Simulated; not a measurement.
{"formula": "AgC3O4N", "space_group": "Pbca", "property": "orbital make-up of the electronic states", "method": {"name": "r²SCAN, with Löwdin's projections of the states", "program": "our DFT code", "known_error": "In our tests on 61 crystals, our DFT code and VASP agreed within 0.05 eV on a centre and 1 point on a share nine times in ten, but another choice of orbitals often changes a share by 10 to 60% of itself, and typically moves a centre by 0.1 eV, or by 0.3 for an early metal's d and 0.7 for a metal's p."}, "notes": ["Our DFT code projects the states on free atoms' orbitals, made orthogonal by Löwdin's method, and our own script averages over energy, so counts and shares are approximate.", "A shell's centre is the mean energy of the middle 80% of its filled states, over all its element's atoms, and its marks are the means around their 10% and 90% points. Its count includes its share of the bonds, so a formally empty shell has one too.", "Energies are from the valence-band top, and states are counted down to −12 eV. A shell may have gaps between its marks, so its centre is a mean and needn't be a level. Weight in a distant band can pull a mark far out, and the centre too.", "The shares of the highest filled and the lowest empty state are means over any states that are degenerate with them. Those within 0.3 eV can differ, since a flatter band nearby can outweigh that state.", "The rest of the states lies in shells that aren't named, such as most elements' outer s, or in no orbital, as between the atoms. Most metals' empty p shells aren't projected on, so their neighbours' counts and shares take in part of that weight.", "The remaining notes are on the crystal's structure and ground state.", "r²SCAN puts Cu's and Ag's filled d levels too high, so such a compound's gap is typically 0.8 to 1.5 eV too narrow, and can close."], "caution": "Some of these results are doubtful; see the notes after them.", "values": {"filled_shells": {"Ag 4d": {"electrons_per_atom": 9.9, "centre_eV": -1.62, "lower_mark_eV": -3.0, "upper_mark_eV": -0.7}, "C 2p": {"electrons_per_atom": 2.2, "centre_eV": -6.13, "lower_mark_eV": -10.1, "upper_mark_eV": -1.3}, "O 2p": {"electrons_per_atom": 4.5, "centre_eV": -4.41, "lower_mark_eV": -8.7, "upper_mark_eV": -1.2}, "N 2p": {"electrons_per_atom": 1.9, "centre_eV": -8.55, "lower_mark_eV": -9.7, "upper_mark_eV": -6.1}}, "shares_within_0.3_eV_of_the_valence_band_top_percent": {"Ag 4d": 48, "O 2p": 39, "C 2p": 8, "N 2p": 1, "the rest": 4}, "shares_within_0.3_eV_of_the_conduction_band_bottom_percent": {"O 2p": 48, "C 2p": 29, "N 2p": 16, "Ag 4d": 3, "the rest": 4}, "shares_of_the_highest_filled_state_percent": {"O 2p": 44, "Ag 4d": 41, "C 2p": 10, "the rest": 4}, "shares_of_the_lowest_empty_state_percent": {"C 2p": 50, "O 2p": 44, "Ag 4d": 2, "N 2p": 1, "the rest": 4}}, "structure": {"cell": {"a": 7.051, "b": 15.008, "c": 7.672}, "sites": [["Ag", "8c", 0.0802, 0.2083, 0.1002], ["C", "8c", 0.0145, 0.5956, 0.0377], ["C", "8c", 0.0707, 0.0296, 0.3304], ["C", "8c", 0.0768, 0.5628, 0.8742], ["O", "8c", 0.0155, 0.6748, 0.0843], ["O", "8c", 0.1312, 0.6089, 0.5929], ["O", "8c", 0.1366, 0.0616, 0.1959], ["O", "8c", 0.2319, 0.6928, 0.8045], ["N", "8c", 0.1504, 0.6234, 0.7502]], "relaxed_in": "r²SCAN", "starting_structure": "a measured one from the Crystallography Open Database"}, "ground_state": {"method": "r²SCAN", "program": "our DFT code", "energy_above_hull_meV_per_atom": 613, "magnetic_order": "none"}, "notes_on_the_results": {"notes": ["What a shell has below the lowest energy that is counted, as in the 2s bands of N, O and F, is left out, so its count can be short. That limit may run through a band here, so the marks and centres of C 2p may depend on it."]}, "run_times": {"this_property": ["Our DFT code, r²SCAN single point with density of states (72 atoms, 48 k-points, 256-point k-mesh for the density of states): 3.7 min on 16 vCPUs (AMD EPYC)."]}}